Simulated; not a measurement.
{"formula": "Ba3OSeS", "space_group": "P2_1/m", "property": "orbital make-up of the electronic states", "method": {"name": "r²SCAN+rVV10, with Löwdin's projections of the states", "program": "our DFT code", "known_error": "In our tests on 61 crystals, our DFT code and VASP agreed within 0.05 eV on a centre and 1 point on a share nine times in ten, but another choice of orbitals often changes a share by 10 to 60% of itself, and typically moves a centre by 0.1 eV, or by 0.3 for an early metal's d and 0.7 for a metal's p."}, "notes": ["Our DFT code projects the states on free atoms' orbitals, made orthogonal by Löwdin's method, and our own script averages over energy, so counts and shares are approximate.", "A shell's centre is the mean energy of the middle 80% of its filled states, over all its element's atoms, and its marks are the means around their 10% and 90% points. Its count includes its share of the bonds, so a formally empty shell has one too.", "What a shell has below the lowest energy that is counted, as in the 2s bands of N, O and F, is left out, so its count can be short.", "Energies are from the valence-band top, and states are counted down to −12 eV, or −17 for Ba 5p. A shell may have gaps between its marks, so its centre is a mean and needn't be a level. Weight in a distant band can pull a mark far out, and the centre too.", "The shares of the highest filled and the lowest empty state are means over any states that are degenerate with them. Those within 0.3 eV can differ, since a flatter band nearby can outweigh that state.", "The empty d shell of Ba is projected on for the shares, and not for the counts.", "The d shell of Ba is wide enough to take in part of the neighbours' states, so its weight in the filled states can be too high.", "These states are calculated without spin–orbit coupling, which would split Ba 5p and Se 4p.", "The remaining notes are on the crystal's structure and ground state.", "The gap in r²SCAN+rVV10 is typically 20 to 30% too narrow, by our tests."], "caution": "Some of these results are doubtful; see the notes after them.", "structure": {"cell": {"a": 9.247, "b": 4.479, "c": 9.957, "beta": 101.39}, "sites": [["Ba", "2e", 0.0775, 0.25, 0.3385], ["Ba", "2e", 0.3289, 0.25, 0.986], ["Ba", "2e", 0.596, 0.25, 0.3416], ["O", "2e", 0.5929, 0.25, 0.1017], ["Se", "2e", 0.686, 0.25, 0.719], ["S", "2e", 0.1564, 0.25, 0.6499]], "relaxed_in": "r²SCAN+rVV10", "starting_structure": "a calculated one from the Alexandria database"}, "values": {"filled_shells": {"Ba 5p": {"electrons_per_atom": 6.0, "centre_eV": -11.42, "lower_mark_eV": -12.5, "upper_mark_eV": -10.3}, "O 2p": {"electrons_per_atom": 5.4, "centre_eV": -0.76, "lower_mark_eV": -2.3, "upper_mark_eV": -0.3}, "Se 4p": {"electrons_per_atom": 5.4, "centre_eV": -0.68, "lower_mark_eV": -1.4, "upper_mark_eV": -0.2}, "S 3p": {"electrons_per_atom": 5.4, "centre_eV": -1.11, "lower_mark_eV": -1.6, "upper_mark_eV": -0.5}}, "shares_within_0.3_eV_of_the_valence_band_top_percent": {"Se 4p": 47, "O 2p": 32, "S 3p": 9, "Ba 5d": 7, "the rest": 5}, "shares_within_0.3_eV_of_the_conduction_band_bottom_percent": {"Ba 5d": 42, "Se 4p": 3, "O 2p": 2, "S 3p": 2, "the rest": 51}, "shares_of_the_highest_filled_state_percent": {"Se 4p": 67, "S 3p": 20, "O 2p": 7, "Ba 5d": 3, "the rest": 4}, "shares_of_the_lowest_empty_state_percent": {"Ba 5d": 38, "Se 4p": 2, "O 2p": 1, "the rest": 59}}, "ground_state": {"method": "r²SCAN+rVV10", "program": "our DFT code", "energy_above_hull_meV_per_atom": 104, "magnetic_order": "none"}, "notes_on_the_results": {"notes": ["The highest energy at which Ba 5p holds most of the states is −10.07 eV, with no empty range between that and the next filled states.", "The rest of the states lies in shells that aren't named, such as most elements' outer s, or in no orbital, as between the atoms. At the conduction-band bottom it is so large that the named shells are a poor description. Most metals' empty p shells aren't projected on, so their neighbours' counts and shares take in part of that weight."]}, "run_times": {"this_property": ["Our DFT code, r²SCAN+rVV10 single point with density of states, 2 runs (12 atoms, 54 k-points, 468-point k-mesh for the density of states): 30 to 35 s each on 16 vCPUs (AMD EPYC).", "Of these, the runs added for the analysis of the shells (methods run: r²SCAN+rVV10) used 8.0 vCPU-minutes.", "Of these, the runs added for the analysis of the band edges (methods run: r²SCAN+rVV10) used 9.3 vCPU-minutes.", "A calculation may also rest on runs that weren't added for it."]}}